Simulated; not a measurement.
{"formula": "PdPt2As", "space_group": "Cmcm", "property": "plasma frequency and Fermi velocity", "method": {"name": "r²SCAN", "program": "The DFT code and BoltzTraP2 26.3.1", "known_error": "In our tests on 28 metals, its plasma frequencies missed the measured ones by 13% in the median and were mostly too high, most of all in the magnets Fe and FeSn, at 1.7 and 2.6 times the measured."}, "notes": ["BoltzTraP2 interpolated the bands from 285 irreducible k-points. The sums over the Fermi surface are at 300 K, without spin–orbit coupling. The plasma frequency is Drude's, unscreened. All electrons are taken to have one mean free path λ, which isn't calculated. Correlations that make electrons heavier are left out."], "values": {"plasma_frequency_eV": 4.84, "rms_fermi_velocity_1e5_m_per_s": 6.59, "resistivity_times_mean_free_path_1e-16_ohm_m2": 14.4, "lowest_plasma_frequency_eV": 4.17, "highest_plasma_frequency_eV": 5.3, "resistivity_times_mean_free_path_along_best_axis_1e-16_ohm_m2": 13.0, "resistivity_times_mean_free_path_along_worst_axis_1e-16_ohm_m2": 17.9}, "structure": {"cell": {"a": 3.699, "b": 10.219, "c": 6.801}, "sites": [["Pd", "4c", 0, 0.0297, 0.25], ["Pt", "8f", 0, 0.3659, 0.0167], ["As", "4c", 0, 0.7927, 0.25]], "relaxed_in": "r²SCAN", "starting_structure": "a calculated one from the Alexandria database"}, "ground_state": {"method": "r²SCAN", "program": "dft", "energy_above_hull_meV_per_atom": 58, "magnetic_order": "none"}, "notes_on_the_results": {"notes": ["The plasma frequency is 5.30 eV along c, 4.97 along a and 4.17 along b, with a root mean square of 4.84. On their own k-mesh, these sums have 0.33 states per eV and atom at the Fermi level.", "The resistivity times λ is 13.0 × 10⁻¹⁶ Ω m² along c, 13.3 along a and 17.9 along b, with a harmonic mean of 14.4."]}, "run_times": {"this_property": ["r²SCAN single point with band energies (8 atoms, 384 k-points, bands at 102 k-points): 14 s on 4 vCPUs (AMD EPYC).", "r²SCAN single point with band energies, 2 runs (8 atoms, 384 k-points): 8 s (bands at 285 k-points) and 14 s (bands at 320 k-points) on 16 vCPUs (AMD EPYC).", "BoltzTraP2, band interpolation and Boltzmann transport, 2 runs (8 atoms, 5 bands): 7 s (285 irreducible k-points) and 8 s (102 irreducible k-points) on 4 vCPUs (AMD EPYC).", "Together these used 7.8 vCPU-minutes."]}}